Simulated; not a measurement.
{"formula": "Pd5ZnSe", "space_group": "P4/mmm", "property": "Seebeck coefficient against doping and temperature", "of": {"carriers": "electrons"}, "method": {"name": "Boltzmann equation at a constant relaxation time, on HSE06's bands with spin–orbit coupling, as our own script fitted them to its levels and r²SCAN's", "program": "The DFT code and BoltzTraP2 26.3.1", "known_error": "In our tests on five undoped semimetals at 300 K, it had the wrong sign in two, and missed the measured coefficients by 8 to 79 μV/K, while it gave another, Fe₂VAl, a false gap of about 1 eV. In later tests with the DFT code on ScAs and WSi₂, whose bands overlap by over 1 eV, it had the right signs, and missed their small coefficients by up to 7 μV/K. Our only test on a doped crystal whose bands overlap by over 0.1 eV in r²SCAN was Cu₃SbSe₄, which is really a semiconductor, and there it missed measured coefficients by up to 370 μV/K."}, "notes": ["Each mass is that of one parabolic band with as many electrons and the same conductivity or Seebeck coefficient. Those are of the electrons alone, and count the undoped crystal's own among them.", "The values without an axis are for grains of all orientations side by side.", "While one sign of carrier conducts, the coefficient depends on how the relaxation time changes with energy, and not on its length. The second set of values has scattering in proportion to the density of states, which in doped crystals missed measurements by more, nearly always falling short, and sometimes had the wrong sign. Among undoped semimetals it had the measured sign in CoSi, NbP, NbAs, TaAs and ScAs, but on r²SCAN's bands not in Fe₂VAl.", "Doping only moves the Fermi level in the static crystal's bands, which is crude at 10²¹ per cm³. Phonon drag and polarons are left out, and whether the crystal can be so doped or so heated isn't calculated."], "caution": "Some of these results are doubtful; see the notes after them.", "structure": {"cell": {"a": 3.955, "c": 6.997}, "sites": [["Pd", "1a", 0, 0, 0], ["Pd", "4i", 0, 0.5, 0.2708], ["Zn", "1c", 0.5, 0.5, 0], ["Se", "1b", 0, 0, 0.5]], "relaxed_in": "r²SCAN", "starting_structure": "a calculated one from the Materials Project"}, "values": {"net_doping_per_cm3": [1e+18, 1e+19, 1e+20, 1e+21], "seebeck_coefficient_microvolt_per_K": {"300 K": [12, 12, 12, 12], "600 K": [24, 24, 24, 23], "900 K": [34, 34, 34, 32]}, "seebeck_coefficient_with_scattering_by_density_of_states_microvolt_per_K": {"300 K": [18, 19, 20, 26], "600 K": [29, 29, 30, 29], "900 K": [34, 34, 34, 33]}, "seebeck_coefficient_by_axis_microvolt_per_K": {"a": {"300 K": [11, 11, 10, 5], "600 K": [21, 21, 20, 12], "900 K": [29, 29, 28, 19]}, "c": {"300 K": [13, 13, 14, 21], "600 K": [28, 28, 28, 36], "900 K": [41, 41, 41, 48]}}, "conductivity_over_relaxation_time_1e18_per_ohm_m_s": {"300 K": [190, 190, 190, 170], "600 K": [190, 190, 190, 170], "900 K": [200, 200, 200, 180]}, "conductivity_over_relaxation_time_by_axis_1e18_per_ohm_m_s": {"a": {"300 K": [150, 150, 140, 130], "600 K": [150, 150, 150, 140], "900 K": [160, 160, 160, 150]}, "c": {"300 K": [280, 280, 280, 240], "600 K": [280, 280, 270, 240], "900 K": [280, 280, 270, 240]}}, "undoped_seebeck_coefficient_microvolt_per_K": {"300 K": 12, "600 K": 24, "900 K": 34}, "undoped_seebeck_coefficient_with_scattering_by_density_of_states_microvolt_per_K": {"300 K": 18, "600 K": 29, "900 K": 34}, "undoped_seebeck_coefficient_by_axis_microvolt_per_K": {"a": {"300 K": 11, "600 K": 21, "900 K": 29}, "c": {"300 K": 13, "600 K": 28, "900 K": 41}}, "undoped_conductivity_over_relaxation_time_1e18_per_ohm_m_s": {"300 K": 190, "600 K": 190, "900 K": 200}, "undoped_conductivity_over_relaxation_time_by_axis_1e18_per_ohm_m_s": {"a": {"300 K": 150, "600 K": 150, "900 K": 160}, "c": {"300 K": 280, "600 K": 280, "900 K": 280}}, "undoped_carriers_of_each_sign_per_cm3": {"300 K": 1.2e+21, "600 K": 1.3e+21, "900 K": 1.4e+21}, "fermi_level_above_the_conduction_band_bottom_eV": {"300 K": [0.49, 0.49, 0.5, 0.57], "600 K": [0.49, 0.49, 0.5, 0.56], "900 K": [0.49, 0.49, 0.5, 0.56]}, "conductivity_mass_in_electron_masses": {"300 K": [0.67, 0.67, 0.69, 0.82], "600 K": [0.7, 0.7, 0.72, 0.84], "900 K": [0.75, 0.75, 0.76, 0.87]}, "seebeck_mass_in_electron_masses": {"300 K": [0.58, 0.58, 0.6, 0.88], "600 K": [0.61, 0.61, 0.63, 0.83], "900 K": [0.68, 0.68, 0.69, 0.85]}, "overlap_of_these_bands_eV": 0.93}, "ground_state": {"method": "r²SCAN", "program": "dft", "energy_above_hull_meV_per_atom": 0, "magnetic_order": "none"}, "notes_on_the_results": {"notes": ["The bands are r²SCAN's, corrected by a fit to HSE06's own levels at 54 k-points. Near the edges the fit misses a point that is left out of it by about 18 meV, on average.", "The bands have an overlap of 0.93 eV, against an overlap of 0.71 eV in r²SCAN with spin–orbit coupling. A narrow gap or an overlap can change much with the method, and these results with it.", "Within 0.3 eV of their bottom, the conduction bands have minima at a point near k = (0.5, 0.39, 0) (4 valleys) and at Γ (one valley, 0.09 eV higher). Here k is in the reciprocal axes of the conventional cell. Valleys with a barrier of under 15 meV between them count as one.", "BoltzTraP2 interpolated the bands from 807 k-points that symmetry leaves distinct, and misses further points in and around the overlap by about 9 meV.", "If the real crystal has a gap, even HSE06 may leave it too narrow or closed, since the structure was relaxed without one, which can move the bonds that set it.", "The undoped crystal's own electrons and holes change the coefficient by 10 μV/K or more up to 10²¹ per cm³ at 300 K, up to 10²¹ at 600 K and up to 10²¹ at 900 K, and the second set's often at heavier doping and lower temperature too. Those values, of which some even have their sign reversed, hang on the overlap, and on giving electrons and holes the same relaxation time.", "The undoped values hang on the overlap, and the coefficient above all on the assumption that electrons and holes have the same relaxation time.", "No doping that was calculated gives the coefficient the carriers' own sign, so they have no power factor."]}, "run_times": {"this_property": ["r²SCAN+SOC single point with band energies, 14 runs (7 atoms, 486 k-points): from 12 s (bands at 8 k-points) to 35 s (bands at 126 k-points) on 16 vCPUs (AMD EPYC), summing to 4.6 min.", "Gaussian-process model of a hybrid's correction to the bands, 4 runs: 2 to 3 s each on 4 vCPUs (AMD EPYC), summing to 10 s.", "HSE06+SOC single point with band energies, 4 runs (7 atoms, 75 k-points, light settings): from 4.3 min (bands at 9 k-points) to 6.0 min (bands at 12 k-points) on 16 vCPUs (AMD EPYC), summing to 20 min.", "BoltzTraP2, band interpolation and Boltzmann transport (7 atoms, 12 bands, 807 irreducible k-points): 33 s on 4 vCPUs (AMD EPYC).", "BoltzTraP2, band interpolation and search for valleys (7 atoms, 12 bands, 807 irreducible k-points): 27 s on 4 vCPUs (AMD EPYC).", "Together these used 6.7 vCPU-hours."]}}